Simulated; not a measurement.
{"formula": "Cd2Br3F", "space_group": "C2/m", "property": "one free layer's structure and bands, and the energy to peel it off the crystal", "method": {"name": "r²SCAN+rVV10, with HSE06 for the gap that is marked so", "program": "dft", "known_error": "In our tests its exfoliation energies lay within the wide scatter of measurements for three crystals and 35% under the one measurement for a fourth, the gaps of 11 monolayers were on average a fifth narrower than tunnelling spectra give on a substrate (which itself narrows them), and the ionisation energies of three dichalcogenides were within 0.15 eV of the usual values on a substrate, so that with the narrow gaps their affinities came out 0.4 to 0.6 eV too large, while wide-gap BN's ionisation energy was 1.5 eV too small. Those tests were all without HSE06."}, "notes": ["X lies along the layer's a, and Y along its b.", "The layer's values leave out spin–orbit coupling.", "The shortest contact between the crystal's layers is Br–Br.", "The layer was relaxed with about 14 Å of vacuum between its images, keeping its symmetry, and wasn't tested for distortions or unstable vibrations. Its cell is converged to about 0.3% by its stress, with any steps made between relaxations in fixed cells.", "The space group and the ground state are the bulk crystal's, as are the sizes of the errors in the later notes, though their warnings about the method hold for the layer too.", "The remaining notes are on the crystal's structure and ground state.", "The gap of a halide in r²SCAN+rVV10 is typically 25 to 35% too narrow, by our tests."], "caution": "Some of these results are doubtful; see the notes after them.", "structure": {"free_layer": {"layer_group_in_its_standard_setting": "p2_1/m11", "cell": {"a": 3.88, "b": 12.506, "gamma": 90.0}, "columns": ["element", "x", "y", "height_Å"], "atoms": [["Cd", 0.75, 0.1228, -0.527], ["Cd", 0.25, 0.3726, -0.502], ["Cd", 0.75, 0.6274, 0.502], ["Cd", 0.25, 0.8772, 0.527], ["Br", 0.75, 0.2961, -2.221], ["Br", 0.25, 0.996, -1.752], ["Br", 0.25, 0.5796, -1.397], ["Br", 0.75, 0.4204, 1.397], ["Br", 0.75, 0.004, 1.752], ["Br", 0.25, 0.7039, 2.221], ["F", 0.75, 0.7969, -0.196], ["F", 0.25, 0.2031, 0.196]], "relaxed_in": "r²SCAN+rVV10"}, "bulk_crystal": {"cell": {"a": 17.014, "b": 3.879, "c": 12.653, "beta": 126.3}, "sites": [["Cd", "4i", 0.2174, 0, 0.0981], ["Cd", "4i", 0.2752, 0, 0.6484], ["Br", "4i", 0.0993, 0, 0.1776], ["Br", "4i", 0.3582, 0, 0.5138], ["Br", "4i", 0.3769, 0, 0.0997], ["F", "4i", 0.2272, 0, 0.7792]], "relaxed_in": "r²SCAN+rVV10", "starting_structure": "a calculated one from the Alexandria database"}}, "values": {"exfoliation_energy_meV_per_Å2": 8.6, "exfoliation_energy_meV_per_atom": 35, "exfoliation_energy_from_a_better_stacking_meV_per_Å2": 10.4, "layer_band_gap_eV": 3.84, "layer_gap_is_direct": null, "layer_least_direct_gap_eV": 3.86, "layer_least_direct_gap_at": "Γ", "layer_band_gap_hse06_eV": 4.49, "layer_ionisation_energy_eV": 7.48, "layer_electron_affinity_eV": 3.63, "layer_magnetic_order": "none", "layer_thickness_between_outermost_nuclei_Å": 4.44, "layer_strain_when_freed_percent": {"least": -1.2, "greatest": 0.0}, "layer_spacing_in_the_crystal_Å": 6.86, "shortest_contact_between_layers_Å": 3.69}, "ground_state": {"method": "r²SCAN+rVV10", "program": "dft", "energy_above_hull_meV_per_atom": 49, "magnetic_order": "none"}, "notes_on_the_results": {"notes": ["By an estimate from runs of rigid layers, the crystal would gain 1.8 meV/Å² by sliding its layers to another stacking.", "The layer's gap comes out indirect, with its valence top at Y and its conduction bottom at Γ, but by under 0.1 eV, too little for the method to settle.", "In HSE06, by the DFT code, at the same positions and without spin–orbit coupling, the layer's gap is 4.49 eV, direct or nearly so. The crystal's gap in HSE06 is 4.05 eV."]}, "run_times": {"this_property": ["r²SCAN+rVV10 single point, 12 runs (12 atoms): from 10 s (48 k-points) to 38 s (12 k-points, cell with vacuum) on 4 vCPUs, summing to 4.8 min.", "r²SCAN+rVV10 relaxation in a fixed cell, 4 runs (12 atoms, 12 k-points, cell with vacuum): from 9 s to 16 s (both of those: 5 steps) on 16 vCPUs, summing to 50 s.", "r²SCAN+rVV10 single point with band energies, 2 runs (12 atoms, 12 k-points, cell with vacuum): 16 s (bands at 38 k-points) and 34 s (bands at 37 k-points) on 16 vCPUs.", "HSE06 single point with band energies (12 atoms, 10 k-points, bands at 3 k-points, cell with vacuum): 34 s on 32 vCPUs (Intel Xeon).", "HSE06 single point with band energies (12 atoms, 24 k-points, bands at 2 k-points): 35 s on 16 vCPUs (Intel Xeon).", "Together these used 73 vCPU-minutes."]}}